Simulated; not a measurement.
{"formula": "WO3", "space_group": "P-1", "property": "point defect", "of": {"defect": "O vacancy", "site": ["O", "2i", 0.2154, 0.0342, 1.0052]}, "method": {"name": "HSE06 supercell at one k-point, with the atoms held where r²SCAN left them after a search in PBEsol, and corrected for its size", "program": "VASP 6.6.1, with our DFT code for the band gap and the permittivities, and pydefect 0.10.1 for the correction", "known_error": "Seven anion vacancies' levels were 0.5 eV from measured ones on average."}, "notes": ["A shallow level's depth isn't the hybrid's own, since the model takes its mass and permittivity from the study in r²SCAN. In such a compound of W, HSE06's gap may be too wide as well as too narrow, and the levels' depths err with it.", "The remaining notes are on the crystal's structure and ground state.", "The gap in r²SCAN is typically 20 to 30% too narrow, by our tests."], "caution": "Some of these results are doubtful; see the notes after them.", "structure": {"cell": {"a": 7.361, "b": 7.525, "c": 7.734, "alpha": 89.02, "beta": 89.31, "gamma": 89.33}, "sites": [["W", "2i", 0.2429, 0.022, 0.284], ["W", "2i", 0.2488, 0.5244, 0.2167], ["W", "2i", 0.2514, 0.5292, 0.7192], ["W", "2i", 0.257, 0.0267, 0.7815], ["O", "2i", -0.0001, 0.9667, 0.2828], ["O", "2i", 0.0019, 0.4663, 0.7805], ["O", "2i", 0.2178, 0.5351, 0.4947], ["O", "2i", 0.2154, 0.0342, 1.0052], ["O", "2i", 0.2169, 0.2586, 0.276], ["O", "2i", 0.214, 0.7588, 0.7693], ["O", "2i", 0.2855, 0.7589, 0.2246], ["O", "2i", 0.2835, 0.2585, 0.731], ["O", "2i", 0.2823, 0.488, 0.9947], ["O", "2i", 0.2843, 0.9871, 0.5054], ["O", "2i", 0.4979, 0.4655, 0.282], ["O", "2i", 0.4996, 0.0331, 0.2153]], "relaxed_in": "r²SCAN", "starting_structure": "a measured one from the Crystallography Open Database"}, "values": {"host_band_gap_eV": 2.97, "stable_charges": [2, 1, 0], "further_charges_may_be_stable": true, "transition_levels": [{"charges": "+2/+1", "above_valence_band_eV": 2.93, "below_conduction_band_eV": 0.04, "kind": "shallow donor"}, {"charges": "+1/0", "above_valence_band_eV": 2.97, "below_conduction_band_eV": 0.0, "kind": "shallow donor"}]}, "ground_state": {"method": "r²SCAN", "program": "our DFT code", "energy_above_hull_meV_per_atom": 0, "magnetic_order": "none"}, "notes_on_the_results": {"notes": ["Charges from +2 to 0 were calculated, in a supercell of 64 atoms whose images lie 10.5 Å apart. There, at one mean-value k-point, away from Γ, VASP relaxed eight defect structures with PBEsol, and then, with r²SCAN, the best at each charge that the defect held. A relaxation stops, often at its first step in the second functional, once it is predicted to gain under 4 meV more in the first or 8 meV in the second, and that gain is counted. One that runs out of steps may have up to 50 meV left. The size correction (after Kumagai and Oba) uses a static permittivity of 11 to 79 by axis. Of three sites it is on the one that is lowest at a charge of +2, by 0.35 and 0.90 eV in PBEsol. Its other charges were started only there, and on another site its levels may differ. Of the twelve sites that O has, only three were calculated.", "VASP then ran HSE06 on two of the defect's structures and on the perfect cell, with the atoms held. Those are the states that were stable in r²SCAN or might become so, and the hybrid hasn't tested any other charge. The valence-band top is the perfect cell's highest level, moved by r²SCAN's step from its k-point to the true top, and the gap of 3.0 eV is HSE06's by our DFT code. These values leave out spin–orbit coupling, which narrows the ground state's gap by 0.05 eV.", "As the Fermi level rises through the gap, the defect's charge goes from +2 to +1, then 0. (+2/+1) is shallow: no deeper state of its electron was found, and a hydrogen-like model with a calculated band mass of 0.52 free-electron masses binds it by roughly 0.037 eV. (+1/0) is shallow: no deeper state of its electron was found, and a hydrogen-like model with a calculated band mass of 0.52 free-electron masses binds it by under 0.01 eV. No negative state was found to be stable in the gap.", "Counting from the valence-band top, the study from r²SCAN's energies, in the same gap, has (+2/+1) shallow, about 0.037 eV from the conduction-band bottom by a hydrogen-like model; (+1/0) shallow, under 0.01 eV from the conduction-band bottom by a hydrogen-like model.", "At a charge of +2, its nearest W (at first 1.76 Å away) moves about 0.6 Å outwards.", "In HSE06 some of the charge is in a band at a charge of +1, so that state is left out.", "At a charge of +2, HSE06 leaves a force of 0.7 eV/Å, net of any in the perfect cell, on an atom, so that state might gain up to some tenths of an eV by relaxing.", "No run was made at a negative charge, since the search stops where PBEsol shows no level of the defect's own for more electrons, so such a state isn't ruled out.", "These further numbers aren't settled. A state at a charge of +1 isn't counted, since some of the charge is in a band. If it is counted, then by HSE06's own states, at +2 and +1, (+2/+1) lies 0.29 eV inside the conduction band. The energy of so spread an electron depends on the cell. At its one k-point, the perfect crystal's lowest empty level lies 0.30 eV above the conduction-band bottom, and the electron gains up to 0.15 eV by exchange with itself."]}, "run_times": {"this_property": ["Our DFT code, r²SCAN single point (32 atoms, 3×3×3 k-mesh): 17 s on 4 vCPUs (Intel Xeon 6975P-C).", "Our DFT code, HSE06 single point (32 atoms, 3×3×3 k-mesh): 2.1 min on 32 vCPUs (AMD EPYC).", "Our DFT code, r²SCAN single point with band energies (32 atoms, 48 k-points, bands at 4 k-points): 31 s on 16 vCPUs (Intel Xeon).", "Our DFT code, r²SCAN DFPT Γ-point phonons, permittivity and Born charges with their ground state (32 atoms, 36 k-points, further k-points of its own for the field's response): 4.0 min on 16 vCPUs (AMD EPYC).", "pydefect, finite-size charge corrections, 10 runs: 2 to 3 s each on 4 vCPUs (AMD EPYC), summing to 23 s.", "Its runs, timed or not, include those on the perfect crystal, and the semilocal search for the defect's structures."]}}